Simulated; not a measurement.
{"step": "MoO(NH)(OH)* → Mo(NH)(OH)* + O*", "face": "β-Mo₂N(001)", "about": "Part of a network of reactions for the thermal atomic layer deposition of Mo2N on itself. The slab was cut from the crystal at rev-vdW-DF2's lattice (a = 4.244, c = 7.987 Å), and is 10.3 Å thick, with its lowest 67% of atoms held and Mo and N outermost. In rev-vdW-DF2 it had the lowest surface energy of 12 endings with the film's own formula, of 8 low-index faces that aren't polar, each in its smallest cell. In rev-vdW-DF2's tests of this slab with Cl, CO and an adatom, a finer k-mesh than the energies' moved an energy of adsorption by up to 0.03 eV (1.3%), a wider cell (where the site was the same) by 0.01 eV (0.4%), and more held layers by 0.01 eV (0.6%), where the percentages are of those energies' mean size. In rev-vdW-DF2 3.5% of the bulk crystal's phonon modes are imaginary, down to 125i cm⁻¹, so it may distort, though this slab didn't. By that functional's static energies this ending would take up more N wherever the film is stable, so a lone fragment here binds to a face that would probably be partly covered. Vibrations are taken on a rigid slab, so by the reduced mass the stretch of a bond to one of its N, other than H's, can be a quarter or more too low. The film is taken to be this form of the crystal, though it may grow in another, or be amorphous.", "method": "Plane-wave PAW DFT in our DFT code. rev-vdW-DF2 made the structures and vibrations, from starts that learned potentials proposed, and r²SCAN+rVV10, optB88-vdW and RPBE are single points on those structures. optB88-vdW is close kin to rev-vdW-DF2, so their agreement shows little, and RPBE has no dispersion, so it binds large fragments too weakly. A star marks what is adsorbed. Each fragment is alone in its cell on a clean face, where a film that grows is crowded and rough. Energies are electronic, with no zero-point energy unless they say so. The slab is Mo72N36, with its lowest 72 atoms held, in a cell of 1.08 nm² by 25 Å, with a dipole correction. Its k-mesh is 2×2 shifted for structures and 3×3 shifted for energies, which are extrapolated from a Gaussian smearing of 0.2 eV. Each energy had a search for lower electronic states. rev-vdW-DF2's also tested for a magnet, and the other methods have spin only where it found one. Wavenumbers are with the slab held still, so by the reduced mass the stretch of a bond to one of its atoms is too low, by up to about half where that atom is much the lighter. Reactants and products are each at their lowest found, and apart, from runs that aren't among those timed here. Atoms count as bonded within 1.22 times the sum of their covalent radii plus 0.1 Å, and hollows of different stacking aren't told apart.", "search": "The learned potential PET-MAD began 18 scans and 40 guesses with the bonds half made, and refined the lowest, which it also tried at 24 other places. Another learned potential climbed from 32 copies of the lowest tops. DFT tried 4 of the lowest paths, and a lower one may exist. Moves between sites and conformers are taken to be faster than the step. One calculator jumped between all these structures, which is the likely cause of any warning on its trajectory's energy.", "known_errors": ["Against 15 barriers of small molecules on Ru, Rh, Ir and NiAl, derived from measurements (three are those of functionals that match molecular beams, one of them RPBE), the mean absolute error was 0.41 eV (46% of the mean size) in rev-vdW-DF2, 0.50 (55%) in r²SCAN+rVV10, 0.35 (39%) in optB88-vdW and 0.16 (18%) in RPBE. On average rev-vdW-DF2 put the 7 from the gas 0.56 eV (77%) too low, the 5 splittings on the surface 0.29 eV (31%) too low and the 3 recombinations 0.28 eV (22%) too high. In rev-vdW-DF2, 29 differences between them of over 0.2 eV (0.87 on average) were 58% off, and 86% had the right sign. So rev-vdW-DF2 missed our pass mark (0.2 eV and 25%, with differences under 50% off and 85% right in sign). RPBE met it. Trends between faces are barely tested. No measured case had a halogen, a precursor or a large ligand, or was on Mo or a silicide.", "In all 26 whole reactions that were checked against tabulated enthalpies (of metal halides, carbonyls and RuO₄), all four methods put the way from the gaseous precursor to the film too far uphill, by a mean 1.6 to 1.9 eV a molecule (47% to 57% of the mean size). Their spread doesn't show this error, and how it's shared among the steps is unknown.", "A random 162 steps were searched again on PET-MAD alone, about three times as hard and from another seed. In rev-vdW-DF2 its top was over 0.1 eV lower (about 14% of a typical barrier) in 24, and that much higher in 11. Only 10 of the lower ones were converged saddles that lead to the products, and those were at most 0.5 eV lower.", "As a test of the program alone, VASP made r²SCAN+rVV10 single points on the same structures for 1099 steps of smaller fragments without spin. Its barriers differed from our DFT code's by a mean 0.004 eV (0.6% of their mean size), and by at most 0.03."], "outcome": "The top is a saddle that was converged on DFT's forces, with a negative curvature along its mode. DFT relaxations from its two sides gave the structures before and after it. Those could stop at 0.05 eV/Å, so either may be a shelf and no true minimum.", "top_above_the_reactants_eV": {"rev-vdW-DF2": 0.9, "r²SCAN+rVV10": 0.87, "optB88-vdW": 0.87, "RPBE": 0.89, "range": "0.03 eV, 3% of their mean size (0.03 eV without RPBE)"}, "reaction_energy_eV": {"rev-vdW-DF2": 0.21, "r²SCAN+rVV10": 0.25, "optB88-vdW": 0.22, "RPBE": 0.36, "range": "0.15 eV, 58% of their mean size (0.04 eV without RPBE)", "signs": "agree"}, "rates": {"about": "By transition-state theory, at kT/h over the highest in free energy of the top and the two sides, with no tunnelling, diffusion or count of equivalent paths. Where two fragments meet, a constant is per site, and is to be multiplied by both coverages. The adsorbate's atoms vibrate harmonically on a rigid slab, with imaginary modes and those under 50 cm⁻¹ raised to that, which understates the entropy of what is loosely bound.", "°C": [200, 300, 400], "forward": {"rev-vdW-DF2_zero_point_change_to_the_top_eV": -0.02, "rev-vdW-DF2_prefactor_over_the_top_at_300_°C_per_s": "6.9e+12", "log10_rate_constant_per_s": {"rev-vdW-DF2": [3.5, 5.2, 6.3], "r²SCAN+rVV10": [3.8, 5.4, 6.5], "optB88-vdW": [3.8, 5.4, 6.5], "RPBE": [3.5, 5.2, 6.4], "range": [0.3, 0.2, 0.2], "range_without_RPBE": [0.3, 0.2, 0.2]}}, "backward": {"rev-vdW-DF2_zero_point_change_to_the_top_eV": 0.0, "rev-vdW-DF2_prefactor_over_the_top_at_300_°C_per_s": "5.0e+12", "log10_rate_constant_per_s": {"rev-vdW-DF2": [5.3, 6.6, 7.5], "r²SCAN+rVV10": [6.0, 7.2, 8.0], "optB88-vdW": [5.8, 7.0, 7.8], "RPBE": [7.0, 8.0, 8.7], "range": [1.7, 1.4, 1.2], "range_without_RPBE": [0.7, 0.6, 0.5]}}}, "in_rev-vdW-DF2": {"apart": {"MoO(NH)(OH)*": "Mo to 4 Mo; N to 1 Mo; O to 1 Mo (×2)", "Mo(NH)(OH)*": "Mo to 4 Mo; N to 1 Mo; O to 1 Mo", "O*": "O to 3 Mo"}, "along_the_path": {"before": {"eV_against_the_top_on_the_structures_mesh": -0.81, "parting_Mo1–O6_Å": 1.84, "bonded": "Mo to 4 Mo; N to 1 Mo; O to 1 Mo (×2)"}, "top": {"eV_against_the_top_on_the_structures_mesh": 0.0, "parting_Mo1–O6_Å": 3.31, "bonded": "Mo to 4 Mo; N to 1 Mo; O to 1 Mo (×2)"}, "after": {"eV_against_the_top_on_the_structures_mesh": -0.35, "parting_Mo1–O6_Å": 3.81, "bonded": "Mo to 4 Mo; N to 1 Mo; O to 1 Mo; O to 2 Mo"}}, "at_the_top": {"bonds_to_the_slab_Å": {"Mo1–Mo(s)": [2.49, 2.77, 2.83, 2.87], "N2–Mo(s)": [2.06], "O4–Mo(s)": [2.16], "O6–Mo(s)": [1.77]}, "own_bonds_Å": {"Mo1–N2": 1.87, "N2–H3": 1.02, "Mo1–O4": 2.02, "O4–H5": 0.97}, "bader_charge_e": -1.42, "bader_charges_e": {"Mo1": 0.86, "N2": -1.17, "H3": 0.38, "O4": -1.15, "H5": 0.57, "O6": -0.9}, "work_function_eV": {"clean": 4.15, "with_it": 3.94}, "d_band_centre_of_the_bonded_atoms_when_clean_eV": -0.3, "largest_move_of_a_slab_atom_Å": 0.28, "wavenumbers_cm-1": "56i 117 128 178 185 197 219 326 425 454 510 561 678 689 729 737 3407 3647", "structure_Å": "Mo1 0.00 0.00 1.54; N2 -1.46 -1.15 1.77; H3 -2.20 -1.33 2.45; O4 1.29 1.52 1.87; H5 1.03 2.36 2.30; O6 -2.52 2.14 1.47; Mo(s) -1.64 -1.31 -0.27; Mo(s) 1.38 1.66 -0.29; Mo(s) -1.65 1.75 -0.01; Mo(s) 1.25 -1.26 -0.20"}}, "run_times": ["a search for a fragment's poses with the learned potential PET-MAD (114 atoms): 1,010 s on 16 vCPUs (AMD EPYC).", "a search for a step's saddles with the learned potential PET-MAD (114 atoms): 1,798 s on 16 vCPUs (AMD EPYC).", "rev-vdW-DF2 search for a saddle and its ends in our DFT code, with the learned potential PET-MAD choosing the steps, 2 runs (114 atoms): 1,332 to 1,515 s each on 16 vCPUs (AMD EPYC, Intel Xeon).", "rev-vdW-DF2 relaxation of a slab in our DFT code (108 atoms): 56 s on 16 vCPUs (AMD EPYC).", "rev-vdW-DF2 single point on a slab in our DFT code, with a search for lower electronic states, 3 runs (108 to 114 atoms): 35 to 810 s each on 16 vCPUs (AMD EPYC, Intel Xeon).", "r²SCAN+rVV10 single point on a slab in our DFT code, with a search for lower electronic states, 2 runs (108 to 114 atoms): 288 to 332 s each on 16 vCPUs (AMD EPYC, Intel Xeon).", "optB88-vdW single point on a slab in our DFT code, with a search for lower electronic states, 2 runs (108 to 114 atoms): 138 to 247 s each on 16 vCPUs (Intel Xeon).", "RPBE single point on a slab in our DFT code, with a search for lower electronic states, 2 runs (108 to 114 atoms): 95 to 180 s each on 16 vCPUs (Intel Xeon).", "searches for saddles and their ends with a learned potential, and not DFT (114 atoms): 29 s on one shared H100.", "rev-vdW-DF2 force constants of an adsorbate by finite differences in our DFT code (114 atoms): 755 s on 16 vCPUs (AMD EPYC)."]}